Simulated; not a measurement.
{"formula": "Mg3Cu4P4", "space_group": "Immm", "property": "optical response and colour of a metal", "method": {"name": "r²SCAN", "program": "dft", "known_error": "In our tests on 21 metals, its reflectance near 633 nm missed the measured one by 4 percentage points in the median, but by 19 to 28 in copper, TiN and AuAl₂, and in an earlier test by 38 in VN."}, "notes": ["The spectrum is that of independent particles, without local fields or spin–orbit coupling. The free electrons' damping isn't calculated, but taken as 0.1 eV. The transitions between bands are smeared by 0.1 eV, and their lifetimes, which would smooth peaks and dips, are left out.", "A reflectance is a flat surface's at normal incidence, and the colour is that of its mirror reflection in daylight. They and ε are means over polarisations. The film is free-standing and has that mean ε, and the sunlight is AM1.5G. The sphere is far smaller than the wavelength, and a value for a range is a mean over photon energy.", "r²SCAN puts the filled d bands of Cu too high, so any transitions from them begin too low, in a true metal by some tenths of an eV.", "The lowest plasmon is taken as the first energy at which ε₁ rises through zero with an ε₂ under 2, or under 5 if that zero is sharp. The strongest peak of energy loss can lie far higher. Over 8 eV ε₁ often grazes zero, so the plasmon can be many eV wide, and another zero could have counted. Its energy hasn't been tested against measurement."], "values": {"unscreened_plasma_energy_of_free_electrons_eV": 2.81, "least_unscreened_plasma_energy_over_polarisations_eV": 2.16, "polarisation_of_plasmon_and_onset": "along b", "lowest_plasmon_eV": 17.74, "interband_onset_eV": null, "reflectance_percent": {"450 nm": 45, "550 nm": 43, "633 nm": 37, "650 nm": 36}, "permittivity_at_633_nm": {"ε1": 15, "ε2": 7.0}, "interband_ε2": {"0.5 eV": 14, "0.75 eV": 7.5, "1 eV": 7.4, "1.25 eV": 7.5, "1.5 eV": 5.5, "2 eV": 7.2, "3 eV": 15, "5 eV": 10}, "colour_CIELAB": {"L*": 71, "a*": -3, "b*": -4, "C*": 5}, "sunlight_absorbed_by_an_opaque_piece_percent": 60, "daylight_through_a_10_nm_film_percent": 30, "width_of_hyperbolic_range_eV": 0.09, "absorption_of_a_small_sphere_in_water_um2_per_um3": {"400 to 700 nm": 6.4, "700 to 1350 nm": 5.3}, "mean_interband_ε2_from_800_to_2500_nm": 7.9}, "structure": {"cell": {"a": 3.846, "b": 6.632, "c": 12.56}, "sites": [["Mg", "2a", 0, 0, 0], ["Mg", "4j", 0.5, 0, 0.3767], ["Cu", "8l", 0, 0.2942, 0.3237], ["P", "4h", 0, 0.1901, 0.5], ["P", "4i", 0, 0, 0.2149]], "relaxed_in": "r²SCAN", "starting_structure": "a calculated one from the Alexandria database"}, "ground_state": {"method": "r²SCAN", "program": "dft", "energy_above_hull_meV_per_atom": 91, "magnetic_order": "none"}, "notes_on_the_results": {"notes": ["The free electrons' plasma energy is 2.81 eV (3.0 along a, 3.2 along b and 2.2 along c). The plasmon is given for light polarised along b, where the crystal conducts best. That polarisation's ε₁ first rises through zero at 0.74 eV, but with an ε₂ of 11 that is too damped to count as a plasmon. The lowest zero that is sharp, or has little loss, is the plasmon at 17.74 eV.", "Up to 8 eV, the mean ε₂ of the transitions between bands has a local peak of 19 at 3.8 eV. For light polarised along b, the ε₂ of the transitions between bands is already over 1 at 0.3 eV, the lowest energy that is looked at, so no onset is given. A clear window, in which it stays under 1 just above the plasmon, is looked for only where the plasmon lies under 5 eV.", "At 633 nm, by axis, ε is 9.6 + 3.2i along a, 17 + 12i along b and 19 + 5.8i along c. Depending on the polarisation, it reflects 28% along a, 43% along b and 41% along c, a contrast of 15 points.", "Between 0.5 and 5 eV, a small sphere of it in water absorbs with its most prominent peak at 0.92 eV, where its cross-section for each volume is 9.2 μm² per μm³ and ε is −2.8 + 4.8i for the polarisation that absorbs most. By 5 eV that cross-section has risen further, to 51. The sphere's plasmon needs ε₁ near −3.5 and a small ε₂.", "From 0.78 eV to 0.87 eV the crystal is hyperbolic: ε₁ is negative for one polarisation and positive for another, and in both larger in size than ε₂. The loss matters least at 0.84 eV, where ε is −7.7 + 6.2i along a, 5.4 + 9.7i along b and 9.0 + 7.4i along c. Its lower end is set by the positive ε₁, and just beyond it ε is 7.1 + 7.4i along c. Its upper end is set by the negative ε₁, and just beyond it ε is −5.2 + 5.3i along a."]}, "run_times": {"this_property": ["r²SCAN single point with independent-particle optics (11 atoms, 432 k-points, 114 bands, k·p interpolation between the k-points): 99 s on 4 vCPUs (AMD EPYC)."]}}